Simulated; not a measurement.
{"formula": "CeAs", "space_group": "Fm-3m", "property": "phonon-limited electrical resistivity", "method": {"name": "An attempt at harmonic phonons and their coupling to each spin's electrons by linear response in PBEsol, without spin–orbit coupling, and then at the Boltzmann equation with the spins held as they came out, whose result our own script scales to the converged plasma energies", "program": "dft"}, "notes": ["Magnons and disorder of the spins are left out. They add to the resistivity and mix the two spins' currents, the more so the nearer the ordering temperature is, which isn't calculated here. PBEsol treats the f electrons of Ce as ordinary band electrons, which is wrong where they are nearly localised. Spin–orbit coupling, which mixes the spins, is left out too, and may matter with Ce.", "The second relaxation and the linear response have no dispersion forces.", "These numbers are for spins that are held in order, which can itself make directions differ. If the real crystal orders only below 300 K, or not at all, then at 300 K its current isn't polarised, and any disordered moments may scatter more than the phonons do.", "It's in PBEsol since we don't run r²SCAN's linear response on magnets.", "The remaining notes are on the crystal's structure and ground state.", "r²SCAN leaves the 4f electron of trivalent Ce at the Fermi level, which can make an insulator a metal. A partly filled 4f shell has several states in r²SCAN, and a calculation can end in one that is up to 0.1 eV per atom above the lowest.", "r²SCAN+rVV10 can give a metal moments that are too large, or that the real one lacks, and can choose the wrong order."], "caution": "Some of these results are doubtful; see the notes after them.", "structure": {"cell": {"a": 6.054}, "sites": [["Ce", "4a", 0, 0, 0], ["As", "4b", 0.5, 0.5, 0.5]], "relaxed_in": "r²SCAN+rVV10", "starting_structure": "a measured one from the Crystallography Open Database"}, "values": {"resistivity_300K_microohm_cm": null}, "measured": ["The measured Néel temperature is 8.5 K, by neutron diffraction (Hälg et al., Physical Review Letters, 1987)."], "ground_state": {"method": "r²SCAN+rVV10", "program": "dft", "energy_above_hull_meV_per_atom": 0, "magnetic_order": "ferromagnetic", "kind_of_order_is_decided_in_this_method": false}, "notes_on_the_results": {"notes": ["No value is given. PBEsol loses or turns 42% of its moments, so the response would be of another state than the ground state's. Either state may be the real one.", "Its moments change by 22% with the smearing and k-points of the linear response, so they are too fragile for it. The run's numbers follow all the same. They may be far off.", "The DFT code relaxed the crystal again in PBEsol, starting from the ground state's magnetic order, where its volume is 8.4% smaller. The moments within its atoms' spheres are 42% below the ground state's, and its net moment is 0.60 μB per formula unit, against the ground state's 0.94. Linear response gave its harmonic phonons and their coupling to each spin's electrons, on a mesh that stands for a supercell 12 Å wide.", "With the spins held as they came out, the Boltzmann equation gives a perfect crystal 17.8 μΩ cm from phonons at 300 K. The mean free path, weighted by the current, is 11.0 nm.", "Carriers, in PBEsol: those of the majority spin have a plasma energy of 1.32 eV and 2.07 states per eV per atom, with λ = 0.051 and λ_tr = 0.053. Those of the minority have a plasma energy of 2.05 eV and 0.30 states per eV per atom, with λ = 0.11 and λ_tr = 0.12. λ_tr counts each collision by how much it turns the current.", "By Ziman's formula, each spin's conductivity goes as its plasma energy squared over λ_tr. If only phonons scatter, and no collision flips a spin, the current's spin polarisation is then −4%.", "By Drude's formula, the resistivity is scaled from the plasma energies on the Fermi surface's mesh to the converged ones. On half as many points along each axis of that mesh, it differs by 5%. For a spin that carries much of the current, the density of states on the mesh for the Fermi surface is 3% below the converged one, so λ is probably about as much too low. The phonons' own mesh wasn't refined. The phonons were calculated directly at none of the wavevectors that would double the primitive cell, so an instability there could be missed.", "The remaining notes are on the crystal's structure and ground state.", "The magnetic order is undecided, since the lowest states are too close to rank with confidence."], "on_the_method": {"known_error": "It leaves out magnons and disorder of the spins, and in our tests it gave 0.24 to 0.79 times the measured resistivities of seven magnets that are ordered at 300 K, and Fe's current a polarisation of 21%, against 77% measured in a film (arXiv:2412.20531), but no crystal in those tests has f electrons among its bands. Those runs had passed the checks that this one failed."}}, "run_times": {"this_property": ["PBEsol single point (2 atoms, 6×6×6 k-mesh, spin-polarised): 4 s on 4 vCPUs (Intel Xeon).", "PBEsol relaxation, 2 runs (2 atoms, spin-polarised): 9 s (12×12×12 k-mesh, 5 steps) and 9 s (16×16×16 k-mesh, 2 steps) on 4 vCPUs (Intel Xeon).", "PBEsol DFPT electron–phonon coupling with its ground state and Boltzmann resistivity (2 atoms, 9×9×9 k-mesh, 3×3×3 q-mesh, 24×24×24 fine k- and q-mesh, spin-polarised): 1.8 min on 16 vCPUs (AMD EPYC).", "Together these used 30 vCPU-minutes."]}}